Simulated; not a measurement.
{"formula": "Ga4Al3", "space_group": "P6_3/m", "property": "electric field gradients and quadrupole couplings", "method": {"name": "r²SCAN", "program": "dft", "known_error": "In our tests on 74 crystals, 83 quadrupole couplings of various elements lay typically 10% from the measured ones, and within 25% four times in five, though small ones can be far off."}, "notes": ["The gradients are for atoms at rest. Vzz is the tensor's principal value of largest size. A coupling is the size of eQVzz/h, for the isotope's tabulated quadrupole moment Q (Stone, IAEA, INDC(NDS)-0833, 2021). A site's number counts its element's sites in the structure's order."], "caution": "Some of these results are doubtful; see the notes after them.", "values": {"sites": {"Ga1": {"Vzz_1e21_V_per_m2": 1.29, "asymmetry": 0.0, "isotope": "69Ga", "quadrupole_coupling_size_MHz": 5.34, "highest_NQR_line_MHz": 2.67}, "Ga2": {"Vzz_1e21_V_per_m2": -2.24, "asymmetry": 0.79, "isotope": "69Ga", "quadrupole_coupling_size_MHz": 9.28, "highest_NQR_line_MHz": 5.1}, "Al": {"Vzz_1e21_V_per_m2": 0.83, "asymmetry": 0.34, "Vzz_axis": "at right angles to c", "isotope": "27Al", "quadrupole_coupling_size_MHz": 2.93, "highest_NQR_line_MHz": 0.859}}}, "structure": {"cell": {"a": 10.43, "c": 2.77}, "sites": [["Ga", "2c", "1/3", "2/3", 0.25], ["Ga", "6h", 0.2573, 0.0608, 0.25], ["Al", "6h", 0.4623, 0.3711, 0.25]], "relaxed_in": "r²SCAN", "starting_structure": "a calculated one from the Alexandria database"}, "ground_state": {"method": "r²SCAN", "program": "dft", "energy_above_hull_meV_per_atom": 152, "magnetic_order": "none"}, "notes_on_the_results": {"notes": ["By Löwdin's projections, Al's p orbital along the axis of Vzz holds 0.61 electrons, and the two across it 0.67 each on average. These counts move charge from anions to cations, so they compare only between sites with like neighbours, and to about 0.03 electron. In our tests an imbalance of under 0.2 electron followed the gradient poorly.", "At Ga1 and Ga2, a coarser mesh of k-points may change the gradient by up to a quarter, or by 0.04 × 10²¹ V/m² where it is small."]}, "run_times": {"this_property": ["r²SCAN single point with electric field gradients, 2 runs (14 atoms): 8 s (450 k-points) and 15 s (828 k-points) on 16 vCPUs (Intel Xeon).", "r²SCAN single point (14 atoms, 450 k-points): 15 s on 16 vCPUs (Intel Xeon).", "Together these used 10 vCPU-minutes."]}}